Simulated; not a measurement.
{"formula": "LiCo(SO4)F", "space_group": "P-1", "property": "electronic permittivity and Born charges", "method": {"name": "HSE06 perturbation theory, with the ions held, on the structure from r²SCAN+U (U = 2.3 eV on Co), in its magnetic order", "program": "dft", "known_error": "In our tests of HSE06 on 15 magnetic insulators, beside four in which it gave no value or didn't finish, the electronic permittivity was typically 6% from the measured one, and no crystal's mean error was much over 10%, except in two compounds of Eu, whose values were 20 and 51% too high."}, "notes": ["The indices and the reflectance, at normal incidence, hold well below the gap and above the vibrations, and the polarisability is by Clausius and Mossotti's relation. A single permittivity is a mean over directions, and the single index and the reflectance follow from the mean electronic permittivity. The principal indices are listed lowest first, and the birefringence is their spread.", "Tensors have x along a and y in the plane of a and b, and a Born tensor is that of the atom at its site's listed position, with a row for each direction of the field. An element's sites are numbered in the structure's order.", "The structure's stability wasn't tested in HSE06.", "The remaining notes are on the crystal's structure and ground state.", "In our tests on oxides, the gap in r²SCAN with a U missed measured ones by 0.5 eV on average, and was about as often too wide as too narrow.", "r²SCAN+U can choose the wrong magnetic order, or give one to a crystal that really has none."], "values": {"electronic_permittivity": 2.55, "refractive_index": 1.6, "principal_refractive_indices": [1.573, 1.601, 1.612], "birefringence": 0.039, "reflectance_below_the_gap": 0.053, "electronic_polarisability_Å3_per_formula_unit": 7.2, "electronic_permittivity_tensor": [[2.54, -0.02, 0.03], [-0.02, 2.56, 0.05], [0.03, 0.05, 2.54]], "born_charges_e": [{"site": "Li", "mean": 1.13, "tensor": [[1.28, -0.01, -0.01], [-0.07, 1.07, -0.03], [-0.08, -0.03, 1.05]]}, {"site": "Co1", "mean": 2.37, "tensor": [[2.53, 0.05, -0.18], [0.11, 2.1, -0.06], [0.24, 0.21, 2.48]]}, {"site": "Co2", "mean": 2.36, "tensor": [[1.93, -0.12, -0.05], [0.05, 2.77, 0.11], [0.11, 0.05, 2.37]]}, {"site": "S", "mean": 3.67, "tensor": [[3.64, -0.01, 0.56], [-0.24, 3.61, 0.19], [-0.12, -0.01, 3.75]]}, {"site": "O1", "mean": -1.49, "tensor": [[-2.18, -0.01, 0.41], [0.04, -1.08, -0.15], [0.51, -0.14, -1.21]]}, {"site": "O2", "mean": -1.5, "tensor": [[-1.06, 0.23, -0.18], [0.22, -1.8, 0.67], [-0.07, 0.71, -1.65]]}, {"site": "O3", "mean": -1.55, "tensor": [[-1.2, 0.14, -0.03], [0.25, -2.16, -0.68], [0.09, -0.64, -1.29]]}, {"site": "O4", "mean": -1.49, "tensor": [[-1.78, -0.32, -0.85], [-0.29, -1.05, -0.32], [-0.7, -0.29, -1.63]]}, {"site": "F", "mean": -1.13, "tensor": [[-0.93, 0.01, 0.22], [0, -1.03, 0.3], [0.2, 0.28, -1.44]]}]}, "structure": {"cell": {"a": 5.163, "b": 5.433, "c": 7.217, "alpha": 106.47, "beta": 108.25, "gamma": 99.05}, "sites": [["Li", "2i", 0.281, 0.6485, 0.3049], ["Co", "1a", 0, 0, 0], ["Co", "1b", 0, 0, 0.5], ["S", "2i", 0.3231, 0.6441, 0.7525], ["O", "2i", 0.088, 0.646, 0.8292], ["O", "2i", 0.2861, 0.7824, 0.5995], ["O", "2i", 0.3208, 0.3643, 0.6456], ["O", "2i", 0.4027, 0.2314, 0.0729], ["F", "2i", 0.1296, 0.918, 0.2604]], "relaxed_in": "r²SCAN+U (U = 2.3 eV on Co)", "starting_structure": "a calculated one from the Materials Project"}, "ground_state": {"method": "r²SCAN+U", "program": "dft", "energy_above_hull_meV_per_atom": 6, "magnetic_order": "antiferromagnetic"}, "run_times": {"this_property": ["HSE06 single point (32 atoms, 8 k-points, spin-polarised): 8.0 min on 16 vCPUs (AMD EPYC).", "HSE06 DFPT permittivity and Born charges with their ground state (32 atoms, 8 k-points, further k-points of its own for the field's response, spin-polarised): 4.3 min on 32 vCPUs (AMD EPYC).", "Together these used 4.4 vCPU-hours."]}}